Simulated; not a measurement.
{"formula": "FeSe2F2", "space_group": "Cmmm", "property": "relaxed structure and formation energy", "method": {"name": "r²SCAN+rVV10", "program": "dft", "known_error": "On layered crystals in our tests, it missed measured formation enthalpies by 0.08 eV per atom and volumes by 1.9% on average; but in 131 F-rich crystals, r²SCAN+rVV10, mostly without a U, made every volume smaller than the measured one, by 6% on average. Its competing phases and elements may have used any of our builds. Put on one zero, their energies agreed within 0.13 meV per atom in nine of ten, but about one magnetic run in fifty ended in another state."}, "notes": ["The hull is built from a list of measured and predicted phases of these elements, in the same method. Most of those were relaxed by a learned potential and then loosely by DFT, which in a few left the potential's cell as it was.", "In our tests the cohesive energies of 22 transition metals missed by 0.4 eV per atom on average, and a compound carries its elements' errors in proportion.", "The states at the Fermi level are averaged over about 0.1 eV.", "A label such as Se1 counts that element's sites, in the structure's order.", "Without a U, r²SCAN+rVV10 can turn an insulating oxide or halide with moments into a metal.", "r²SCAN+rVV10 can give a metal moments that are too large, or that the real one lacks, and can choose the wrong order."], "values": {"formation_energy_eV_per_atom": -1.223, "energy_above_hull_meV_per_atom": 254, "cohesive_energy_eV_per_atom": 3.64, "band_gap_eV": 0.0, "states_at_fermi_level_per_eV_per_atom": 0.46, "unenhanced_sommerfeld_coefficient_mJ_per_K2_per_mol_of_atoms": 1.08, "density_g_per_cm3": 4.43, "volume_Å3_per_atom": 18.87, "magnetic_order": "antiferromagnetic", "kind_of_order_is_decided_in_this_method": true, "net_moment_μB_per_formula_unit": 0.0, "dimensions_of_bonding": 2, "is_polar": false, "nearest_neighbours_Å": {"Fe–F": 1.92, "Se–Se": 2.48}, "neighbours": {"Fe": "4 F at 1.92 Å [FeF₄ square]", "Se1": "4 Se (2 at 2.48 and 2 at 2.83 Å, the nearest two 90° apart)", "Se2": "4 Se (2 at 2.48 and 2 at 2.83 Å, the nearest two 90° apart)", "F1": "2 Fe at 1.92 Å (156° apart)", "F2": "2 Fe at 1.92 Å (156° apart)"}, "shortest_distances_of_other_pairs_Å": {"Fe–Fe": 3.75}, "lowest_mixture_of_other_formulas": [{"formula": "FeF3", "space_group": "R-3c", "share_of_atoms": 0.533, "formation_energy_eV_per_atom": -2.641, "structure_is_from": "the Materials Project"}, {"formula": "Se", "share_of_atoms": 0.267}, {"formula": "FeSe2", "space_group": "Pnnm", "share_of_atoms": 0.2, "formation_energy_eV_per_atom": -0.341, "structure_is_from": "the Materials Project"}], "energy_above_that_mixture_meV_per_atom": 254}, "structure": {"cell": {"a": 7.502, "b": 7.514, "c": 6.694}, "sites": [["Fe", "4e", 0.25, 0.25, 0], ["Se", "4h", 0.2348, 0, 0.5], ["Se", "4j", 0, 0.2326, 0.5], ["F", "4g", 0.1962, 0, 0], ["F", "4i", 0, 0.304, 0]], "relaxed_in": "r²SCAN+rVV10", "before_relaxation": {"source": "a calculated one from the Alexandria database", "space_group": "P4/mbm", "cell": {"a": 5.342, "c": 6.978}, "sites": [["Fe", "2a", 0, 0, 0], ["Se", "4h", 0.2504, 0.7504, 0.5], ["F", "4g", 0.1855, 0.6855, 0]]}}, "notes_on_the_results": {"notes": ["DFT reaches this structure both by itself and after a learned potential has taken the relaxation's first steps. No distortion of lower symmetry was looked for, except any that an order of spins or orbitals brings, so the crystal may be unstable against one.", "The crystal's relaxation began in space group P4/mbm with 10 atoms in the primitive cell, and didn't keep that symmetry.", "Through its 4 F, Fe shares corners with 4 Fe (Fe–F–Fe 156°). That count leaves out Se.", "The strongest bonds, judged by their lengths, form layers, and the shortest contact between those is Se–F at 3.36 Å.", "The formation energy is relative to ferromagnetic bcc Fe, trigonal Se and F₂ molecules.", "Another structure of this formula, one from Alexandria in space group P4/mbm, lies 12 meV per atom above the crystal.", "The starting structure's symmetry leaves electrons in a partly filled degenerate level, so strains that split it were tried too, and led to this state."]}, "run_times": {"relaxation_and_ground_state": ["The learned potential PET-OMat, first guess at the structure, which DFT may not use (10 atoms): 7 s on 4 vCPUs (AMD EPYC).", "r²SCAN+rVV10 single point, 5 runs (10 atoms): from 12 s (36 k-points, spin-polarised) to 18 s (96 k-points, spin-polarised, light settings) on 4 vCPUs (AMD EPYC), summing to 75 s.", "r²SCAN+rVV10 single point, 9 runs (spin-polarised, light settings): from 7 s (10 atoms, 256 k-points) to 28 s (20 atoms, 128 k-points) on 16 vCPUs (AMD EPYC), summing to 2.3 min.", "r²SCAN+rVV10 relaxation, 4 runs (10 atoms, spin-polarised): from 14 s (245 k-points, 8 steps) to 48 s (500 k-points, 6 steps) on 16 vCPUs (AMD EPYC), summing to 1.8 min.", "r²SCAN+rVV10 relaxation, 5 runs (10 atoms, spin-polarised): from 38 s (72 k-points, 4 steps) to 2.0 min (192 k-points, 10 steps) on 16 vCPUs (AMD EPYC), summing to 6.8 min.", "r²SCAN+rVV10 single point, 4 runs (10 atoms, spin-polarised, light settings): from 22 s (96 k-points) to 35 s (256 k-points) on 4 vCPUs (AMD EPYC), summing to 1.9 min.", "r²SCAN+rVV10 single point, 5 runs (spin-polarised, light settings): from 14 s (10 atoms, 256 k-points) to 29 s (20 atoms, 128 k-points) on 16 vCPUs (AMD EPYC), summing to 1.7 min.", "r²SCAN+rVV10 single point with band energies (10 atoms, 500 k-points, bands at 364 k-points, spin-polarised): 39 s on 16 vCPUs (AMD EPYC).", "Together these used 3.8 vCPU-hours."]}}